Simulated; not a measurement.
{"formula": "SrF2", "space_group": "P6_3/mmc", "property": "band gap under pressure", "method": {"name": "r²SCAN, from cells of slightly less and more volume with the shape and atoms relaxed, at 0 K", "program": "dft", "known_error": "In our tests of r²SCAN on nine mostly stiff crystals without moments, the gap's dE/d ln V was on average 1.0 eV from the measured one and its dE/dP 7 meV per GPa, though a soft crystal's error per GPa can be many times that."}, "notes": ["The remaining notes are on the crystal's structure and ground state.", "A real form can lie above another if it is made at high pressure or temperature. DFT can also misrank two forms, as r²SCAN puts rutile above anatase, and hcp Co above bcc.", "The gap of a halide in r²SCAN is typically 25 to 35% too narrow, by our tests."], "caution": "Some of these results are doubtful; see the notes after them.", "structure": {"cell": {"a": 4.125, "c": 5.694}, "sites": [["Sr", "2c", "1/3", "2/3", 0.25], ["F", "2a", 0, 0, 0], ["F", "2d", "1/3", "2/3", 0.75]], "relaxed_in": "r²SCAN", "starting_structure": "a calculated one from the Materials Project"}, "values": {"gap_slope_with_pressure_meV_per_GPa": 87.2, "gap_slope_with_log_volume_eV": -5.79, "least_direct_gap_slope_with_log_volume_eV": -5.79, "hydrostatic_bulk_modulus_GPa": 66.4}, "measured": ["Measured on SrF2 (Fm-3m): bulk modulus 67 GPa.", "Measured on SrF2 (Fm-3m): bulk modulus 71.3 GPa.", "Measured on SrF2 (fluorite, Fm-3m): bulk modulus 71.3 GPa (295 K, adiabatic, ultrasonic pulse)."], "ground_state": {"method": "r²SCAN", "program": "dft", "energy_above_hull_meV_per_atom": 139, "band_gap_eV": 7.03, "magnetic_order": "none"}, "notes_on_the_results": {"notes": ["With 2% less and more volume (steps of 0.02 in ln V), and the shape and atoms relaxed, the pressure changes by +1.42 and −1.24 GPa, which is a bulk modulus of 66.4 GPa. Each 1% of volume changes a by 0.13% and c by 0.75%.", "The r²SCAN gap changes by +118 meV when squeezed and by −113 meV when stretched, so dE/d ln V is −5.79 eV and dE/dP is 87.2 meV per GPa.", "The gap stays direct, so the least direct gap has nearly the same slope.", "In this method a strain lowers the structure's energy, so it is mechanically unstable, and these results are for it with its symmetry kept.", "The remaining notes are on the crystal's structure and ground state.", "The crystal lies 139 meV per atom above another structure of this formula, a measured one (COD 9009043) in space group Fm-3m."]}, "run_times": {"this_property": ["r²SCAN relaxation in a fixed cell, 5 runs (6 atoms, 567 k-points, 1 step): 6 to 7 s each on 4 vCPUs (AMD EPYC), summing to 34 s.", "r²SCAN single point with band energies, 3 runs (6 atoms, 144 k-points, bands at 48 k-points): 7 s each on 4 vCPUs (AMD EPYC), summing to 21 s.", "Together these used 3.7 vCPU-minutes."]}}